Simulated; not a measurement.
{"formula": "Fe2RuGe", "space_group": "F-43m", "property": "Bader charges", "method": {"name": "r²SCAN, with Bader's analysis of the density", "program": "our DFT code", "known_error": "In our tests on over 100 crystals, our DFT code's and VASP's mean charges of an element differed by 0.01 e in the median, and by about 0.3 e at most, in perchlorates, where our DFT code's match a calculation with all the electrons."}, "notes": ["Sites are numbered by element in the order of the structure's list, and are given only where an element's atoms differ by 0.05 e or more.", "A Bader charge is not an oxidation state: in a salt it's usually smaller, and in an alloy it also counts how the atoms share the space.", "Our own script averages the atoms' charges, and gives any maximum of the density on a bond between two like atoms of a non-metal or metalloid to those atoms.", "Electrons between the atoms, as in an electride, count as an atom's unless the density has a maximum there.", "The remaining notes are on the crystal's structure and ground state.", "r²SCAN puts the magnetic metals Cr, Fe and Co too low in energy beside many of their compounds, so one that has been made can seem unstable, most of all where that element is among its competing phases.", "r²SCAN can give a metal moments that are too large, or that the real one lacks, and can choose the wrong order."], "values": {"mean_charges_e": {"Fe": 0.32, "Ru": -0.64, "Ge": 0.0}, "charges_of_unlike_sites_e": {"Fe1": 0.2, "Fe2": 0.43}, "mean_basin_volumes_Å3": {"Fe": 10.7, "Ru": 15.8, "Ge": 13.2}}, "structure": {"cell": {"a": 5.866}, "sites": [["Fe", "4a", 0, 0, 0], ["Fe", "4c", 0.25, 0.25, 0.25], ["Ru", "4b", 0.5, 0.5, 0.5], ["Ge", "4d", 0.75, 0.75, 0.75]], "relaxed_in": "r²SCAN", "starting_structure": "a calculated one from the Open Quantum Materials Database"}, "ground_state": {"method": "r²SCAN", "program": "our DFT code", "energy_above_hull_meV_per_atom": 57, "magnetic_order": "ferromagnetic"}, "run_times": {"this_property": ["Our DFT code, r²SCAN single point with Bader charges (4 atoms, 16×16×16 k-mesh, spin-polarised): 56 s on 4 vCPUs (Intel Xeon)."]}}